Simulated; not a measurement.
{"material": "amorphous Be₁O₀.₆₁N₀.₂₆ on 4H-SiC", "family": "amorphous insulators on GaN and silicon carbide", "design": {"channel": "4H-SiC", "host": "Be", "guest": null, "share": 0.5, "nitrogen": 0.3}, "what": "one periodic stack of amorphous Be₁O₀.₆₁N₀.₂₆ and 4H-SiC(0001), with two interfaces", "formula": "Be81C120H24N24O57Si120", "method": "Quenched from the melt with the learned potential PET-MAD, and partly relaxed in r²SCAN with the channel's inner planes held. The barriers use this stack's line-up, HSE06 edges for the channel, and dielectric-dependent PBE0 edges for the vibrating glass. The channel is two mirrored halves, whose backs are capped with hydrogen and face each other across a gap.", "check_against_measurements": {"summary": "Barriers for holes were compared with 18 photoemission values from three groups, mostly of simple oxides on GaN. A change of insulator within one group's values was 0.63 eV off, against 1.03 eV for predicting no change, but among the metal oxides alone it was hardly better than predicting no change. Barriers for electrons failed the same check (1.6 eV off, no better than no change), and oxynitrides, the interface's own dipole and the other properties are unchecked.", "properties": {"barrier for holes": {"bar": "missed, with an error in a change of 0.63 eV, where 0.5 was allowed and predicting no change gives 1.03", "least_change_taken_as_resolved": "0.65 eV"}}, "failed": {"barrier for electrons": "an error in a change of 1.63 eV, against a bar of 0.50 and 1.60 for predicting no change"}}, "known_limit": "Against 12 measured cases on GaN and SiC, ten of this method's conduction edges were within about 0.8 eV, as often high as low. MgO's was about 3 eV too low, and that of an oxide of Al and Ti 1.5 eV too high. So a change in the barrier for electrons between insulators was no better than predicting none.", "caveats": ["By our own rule, a cell is partly crystallised if its cations' strongest Bragg peak is over half a perfect crystal's. Glassy ones have 0.15 to 0.4 of it, and some lie between.", "The hybrid's gaps of these glasses can miss those of real films by about 2 eV either way. Silica's is 9.9 eV against a measured 8.9 (Afanas'ev and Stesmans, 2000), and MgO's barriers on GaN are 2.3 eV for holes and 0.1 for electrons, against a measured 1.2 and 2.8 (Supardan and colleagues, 2019)."], "quench_ps": 14.7, "partly_crystallised": false, "strongest_bragg_peak_of_the_cations": 0.23, "barriers_ev": {"electrons": 1.351, "holes": 2.096}, "r2scan_gap_at_one_k_point_ev": 2.831, "largest_force_left_ev_angstrom": 0.037, "structure_from_learned_potential": {"lattice_angstrom": [[9.228, 5.328, 0.0], [-9.228, 5.328, 0.0], [0.0, 0.0, 43.673]], "sites_fractional": [["Si", 0.9999, 0.504, 0.6283], ["Si", 0.1635, 0.8326, 0.6284], ["Si", 0.0096, 0.0074, 0.6287], ["Si", 0.1673, 0.3413, 0.6289], ["Si", 0.341, 0.6753, 0.6271], ["Si", 0.3378, 0.1735, 0.6288], ["Si", 0.5042, 0.5029, 0.6264], ["Si", 0.6764, 0.8383, 0.6293], ["Si", 0.5029, 0.0061, 0.6277], ["Si", 0.671, 0.336, 0.6265], ["Si", 0.8312, 0.6643, 0.6267], ["Si", 0.838, 0.1738, 0.6261], ["C", 0.1698, 0.67, 0.6141], ["C", 0.3314, 0.0014, 0.6143], ["C", 0.1718, 0.1748, 0.6139], ["C", 0.3368, 0.5049, 0.6138], ["C", 0.5074, 0.8398, 0.6139], ["C", 0.5038, 0.336, 0.6129], ["C", 0.6683, 0.6698, 0.6126], ["C", 0.8401, 0.0058, 0.614], ["C", 0.6688, 0.1696, 0.6122], ["C", 0.8354, 0.5022, 0.6121], ["C", 0.9994, 0.8347, 0.6138], ["C", 0.003, 0.3397, 0.6126], ["Si", 0.1671, 0.6673, 0.5702], ["Si", 0.3324, 1.0, 0.5705], ["Si", 0.1674, 0.1682, 0.5704], ["Si", 0.3336, 0.5006, 0.5701], ["Si", 0.5017, 0.8345, 0.5703], ["Si", 0.5005, 0.3335, 0.5697], ["Si", 0.6669, 0.6673, 0.5697], ["Si", 0.8345, 0.0008, 0.5703], ["Si", 0.6668, 0.167, 0.5695], ["Si", 0.8336, 0.5001, 0.5694], ["Si", 0.9999, 0.8337, 0.5702], ["Si", 0.0006, 0.3344, 0.5698], ["C", 0.1667, 0.5, 0.5555], ["C", 0.3333, 0.8333, 0.5555], ["C", 0.1667, 1.0, 0.5555], ["C", 0.3333, 0.3333, 0.5555], ["C", 0.5, 0.6667, 0.5555], ["C", 0.5, 0.1667, 0.5555], ["C", 0.6667, 0.5, 0.5555], ["C", 0.8333, 0.8333, 0.5555], ["C", 0.6667, 1.0, 0.5555], ["C", 0.8333, 0.3333, 0.5555], ["C", 0.0, 0.6667, 0.5555], ["C", 0.0, 0.1667, 0.5555], ["Si", 0.1667, 0.5, 0.5122], ["Si", 0.3333, 0.8333, 0.5122], ["Si", 0.1667, 1.0, 0.5122], ["Si", 0.3333, 0.3333, 0.5122], ["Si", 0.5, 0.6667, 0.5122], ["Si", 0.5, 0.1667, 0.5122], ["Si", 0.6667, 0.5, 0.5122], ["Si", 0.8333, 0.8333, 0.5122], ["Si", 0.6667, 1.0, 0.5122], ["Si", 0.8333, 0.3333, 0.5122], ["Si", 0.0, 0.6667, 0.5122], ["Si", 0.0, 0.1667, 0.5122], ["C", 0.1667, 0.6667, 0.4977], ["C", 0.3333, 0.0, 0.4977], ["C", 0.1667, 0.1667, 0.4977], ["C", 0.3333, 0.5, 0.4977], ["C", 0.5, 0.8333, 0.4977], ["C", 0.5, 0.3333, 0.4977], ["C", 0.6667, 0.6667, 0.4977], ["C", 0.8333, 0.0, 0.4977], ["C", 0.6667, 0.1667, 0.4977], ["C", 0.8333, 0.5, 0.4977], ["C", 0.0, 0.8333, 0.4977], ["C", 0.0, 0.3333, 0.4977], ["Si", 0.1667, 0.6667, 0.4545], ["Si", 0.3333, 0.0, 0.4545], ["Si", 0.1667, 0.1667, 0.4545], ["Si", 0.3333, 0.5, 0.4545], ["Si", 0.5, 0.8333, 0.4545], ["Si", 0.5, 0.3333, 0.4545], ["Si", 0.6667, 0.6667, 0.4545], ["Si", 0.8333, 0.0, 0.4545], ["Si", 0.6667, 0.1667, 0.4545], ["Si", 0.8333, 0.5, 0.4545], ["Si", 0.0, 0.8333, 0.4545], ["Si", 0.0, 0.3333, 0.4545], ["C", 1.0, 0.5, 0.4402], ["C", 0.1667, 0.8333, 0.4402], ["C", 0.0, 0.0, 0.4402], ["C", 0.1667, 0.3333, 0.4402], ["C", 0.3333, 0.6667, 0.4402], ["C", 0.3333, 0.1667, 0.4402], ["C", 0.5, 0.5, 0.4402], ["C", 0.6667, 0.8333, 0.4402], ["C", 0.5, 1.0, 0.4402], ["C", 0.6667, 0.3333, 0.4402], ["C", 0.8333, 0.6667, 0.4402], ["C", 0.8333, 0.1667, 0.4402], ["Si", 1.0, 0.5, 0.3969], ["Si", 0.1667, 0.8333, 0.3969], ["Si", 0.0, 0.0, 0.3969], ["Si", 0.1667, 0.3333, 0.3969], ["Si", 0.3333, 0.6667, 0.3969], ["Si", 0.3333, 0.1667, 0.3969], ["Si", 0.5, 0.5, 0.3969], ["Si", 0.6667, 0.8333, 0.3969], ["Si", 0.5, 1.0, 0.3969], ["Si", 0.6667, 0.3333, 0.3969], ["Si", 0.8333, 0.6667, 0.3969], ["Si", 0.8333, 0.1667, 0.3969], ["C", 0.1667, 0.6667, 0.3824], ["C", 0.3333, 0.0, 0.3824], ["C", 0.1667, 0.1667, 0.3824], ["C", 0.3333, 0.5, 0.3824], ["C", 0.5, 0.8333, 0.3824], ["C", 0.5, 0.3333, 0.3824], ["C", 0.6667, 0.6667, 0.3824], ["C", 0.8333, 0.0, 0.3824], ["C", 0.6667, 0.1667, 0.3824], ["C", 0.8333, 0.5, 0.3824], ["C", 0.0, 0.8333, 0.3824], ["C", 0.0, 0.3333, 0.3824], ["H", 0.1667, 0.6667, 0.3579], ["H", 0.3333, 0.0, 0.3579], ["H", 0.1667, 0.1667, 0.3579], ["H", 0.3333, 0.5, 0.3579], ["H", 0.5, 0.8333, 0.3579], ["H", 0.5, 0.3333, 0.3579], ["H", 0.6667, 0.6667, 0.3579], ["H", 0.8333, 0.0, 0.3579], ["H", 0.6667, 0.1667, 0.3579], ["H", 0.8333, 0.5, 0.3579], ["H", 0.0, 0.8333, 0.3579], ["H", 0.0, 0.3333, 0.3579], ["Si", 0.9977, 0.5051, 0.001], ["Si", 0.1722, 0.8322, 0.0002], ["Si", 0.0007, 0.0051, 0.0008], ["Si", 0.1691, 0.3319, 0.0006], ["Si", 0.3264, 0.66, 0.001], ["Si", 0.3307, 0.158, 0.9988], ["Si", 0.4951, 0.4999, 0.9996], ["Si", 0.6694, 0.8371, 0.9993], ["Si", 0.501, 0.9987, 0.998], ["Si", 0.6695, 0.3354, 0.9991], ["Si", 0.8285, 0.6672, 0.0012], ["Si", 0.831, 0.1646, 0.0005], ["C", 0.1649, 0.6654, 0.0159], ["C", 0.3362, 0.9977, 0.0147], ["C", 0.1686, 0.1665, 0.0152], ["C", 0.3321, 0.4985, 0.0155], ["C", 0.4979, 0.8306, 0.0131], ["C", 0.4996, 0.3326, 0.012], ["C", 0.6631, 0.6671, 0.0144], ["C", 0.8333, 0.001, 0.0155], ["C", 0.6658, 0.1676, 0.0138], ["C", 0.8306, 0.5011, 0.0151], ["C", 0.0012, 0.8343, 0.0125], ["C", 0.9997, 0.3348, 0.0127], ["Si", 0.1667, 0.6667, 0.0583], ["Si", 0.3342, 0.9996, 0.0575], ["Si", 0.1672, 0.1666, 0.0579], ["Si", 0.3334, 0.4998, 0.0581], ["Si", 0.4995, 0.833, 0.057], ["Si", 0.4999, 0.3331, 0.0568], ["Si", 0.6656, 0.6667, 0.0577], ["Si", 0.8331, 0.0001, 0.0581], ["Si", 0.6659, 0.1667, 0.0573], ["Si", 0.8325, 0.4999, 0.058], ["Si", 0.0006, 0.8338, 0.0572], ["Si", 0.0, 0.3335, 0.0572], ["C", 0.1667, 0.5, 0.0719], ["C", 0.3333, 0.8333, 0.0719], ["C", 0.1667, 1.0, 0.0719], ["C", 0.3333, 0.3333, 0.0719], ["C", 0.5, 0.6667, 0.0719], ["C", 0.5, 0.1667, 0.0719], ["C", 0.6667, 0.5, 0.0719], ["C", 0.8333, 0.8333, 0.0719], ["C", 0.6667, 1.0, 0.0719], ["C", 0.8333, 0.3333, 0.0719], ["C", 0.0, 0.6667, 0.0719], ["C", 0.0, 0.1667, 0.0719], ["Si", 0.1667, 0.5, 0.1153], ["Si", 0.3333, 0.8333, 0.1153], ["Si", 0.1667, 1.0, 0.1153], ["Si", 0.3333, 0.3333, 0.1153], ["Si", 0.5, 0.6667, 0.1153], ["Si", 0.5, 0.1667, 0.1153], ["Si", 0.6667, 0.5, 0.1153], ["Si", 0.8333, 0.8333, 0.1153], ["Si", 0.6667, 1.0, 0.1153], ["Si", 0.8333, 0.3333, 0.1153], ["Si", 0.0, 0.6667, 0.1153], ["Si", 0.0, 0.1667, 0.1153], ["C", 0.1667, 0.6667, 0.1297], ["C", 0.3333, 0.0, 0.1297], ["C", 0.1667, 0.1667, 0.1297], ["C", 0.3333, 0.5, 0.1297], ["C", 0.5, 0.8333, 0.1297], ["C", 0.5, 0.3333, 0.1297], ["C", 0.6667, 0.6667, 0.1297], ["C", 0.8333, 0.0, 0.1297], ["C", 0.6667, 0.1667, 0.1297], ["C", 0.8333, 0.5, 0.1297], ["C", 0.0, 0.8333, 0.1297], ["C", 0.0, 0.3333, 0.1297], ["Si", 0.1667, 0.6667, 0.173], ["Si", 0.3333, 0.0, 0.173], ["Si", 0.1667, 0.1667, 0.173], ["Si", 0.3333, 0.5, 0.173], ["Si", 0.5, 0.8333, 0.173], ["Si", 0.5, 0.3333, 0.173], ["Si", 0.6667, 0.6667, 0.173], ["Si", 0.8333, 0.0, 0.173], ["Si", 0.6667, 0.1667, 0.173], ["Si", 0.8333, 0.5, 0.173], ["Si", 0.0, 0.8333, 0.173], ["Si", 0.0, 0.3333, 0.173], ["C", 1.0, 0.5, 0.1872], ["C", 0.1667, 0.8333, 0.1872], ["C", 0.0, 0.0, 0.1872], ["C", 0.1667, 0.3333, 0.1872], ["C", 0.3333, 0.6667, 0.1872], ["C", 0.3333, 0.1667, 0.1872], ["C", 0.5, 0.5, 0.1872], ["C", 0.6667, 0.8333, 0.1872], ["C", 0.5, 1.0, 0.1872], ["C", 0.6667, 0.3333, 0.1872], ["C", 0.8333, 0.6667, 0.1872], ["C", 0.8333, 0.1667, 0.1872], ["Si", 1.0, 0.5, 0.2306], ["Si", 0.1667, 0.8333, 0.2306], ["Si", 0.0, 0.0, 0.2306], ["Si", 0.1667, 0.3333, 0.2306], ["Si", 0.3333, 0.6667, 0.2306], ["Si", 0.3333, 0.1667, 0.2306], ["Si", 0.5, 0.5, 0.2306], ["Si", 0.6667, 0.8333, 0.2306], ["Si", 0.5, 1.0, 0.2306], ["Si", 0.6667, 0.3333, 0.2306], ["Si", 0.8333, 0.6667, 0.2306], ["Si", 0.8333, 0.1667, 0.2306], ["C", 0.1667, 0.6667, 0.2451], ["C", 0.3333, 0.0, 0.2451], ["C", 0.1667, 0.1667, 0.2451], ["C", 0.3333, 0.5, 0.2451], ["C", 0.5, 0.8333, 0.2451], ["C", 0.5, 0.3333, 0.2451], ["C", 0.6667, 0.6667, 0.2451], ["C", 0.8333, 0.0, 0.2451], ["C", 0.6667, 0.1667, 0.2451], ["C", 0.8333, 0.5, 0.2451], ["C", 0.0, 0.8333, 0.2451], ["C", 0.0, 0.3333, 0.2451], ["H", 0.1667, 0.6667, 0.2696], ["H", 0.3333, 0.0, 0.2696], ["H", 0.1667, 0.1667, 0.2696], ["H", 0.3333, 0.5, 0.2696], ["H", 0.5, 0.8333, 0.2696], ["H", 0.5, 0.3333, 0.2696], ["H", 0.6667, 0.6667, 0.2696], ["H", 0.8333, 0.0, 0.2696], ["H", 0.6667, 0.1667, 0.2696], ["H", 0.8333, 0.5, 0.2696], ["H", 0.0, 0.8333, 0.2696], ["H", 0.0, 0.3333, 0.2696], ["O", 0.5427, 0.6912, 0.861], ["O", 0.3164, 0.1745, 0.7663], ["O", 0.517, 0.5034, 0.6646], ["Be", 0.7409, 0.333, 0.728], ["O", 0.9556, 0.3647, 0.8348], ["O", 0.8933, 0.0664, 0.9125], ["O", 0.3404, 0.1383, 0.8682], ["Be", 0.1948, 0.3224, 0.8377], ["Be", 0.2353, 0.6162, 0.7321], ["Be", 0.4241, 0.5309, 0.849], ["Be", 0.179, 0.1624, 0.7526], ["O", 0.1381, 0.8136, 0.6672], ["O", 0.8096, 0.4768, 0.8123], ["Be", 0.9768, 0.8201, 0.8685], ["Be", 0.2009, 0.78, 0.8883], ["Be", 0.5534, 0.1963, 0.8165], ["O", 0.5969, 0.7849, 0.7709], ["O", 0.6353, 0.6368, 0.9159], ["Be", 0.9781, 0.9765, 0.7317], ["Be", 0.6925, 0.4107, 0.7841], ["O", 0.7929, 0.1387, 0.8644], ["Be", 0.2254, 0.0471, 0.8956], ["Be", 0.7577, 0.6234, 0.8983], ["Be", 0.5464, 0.0339, 0.724], ["Be", 0.8402, 0.1434, 0.7221], ["Be", 0.1896, 0.1628, 0.6838], ["O", 0.7999, 0.4978, 0.7166], ["Be", 0.6556, 0.1757, 0.8762], ["Be", 0.6814, 0.1743, 0.6765], ["Be", 0.6556, 0.5321, 0.7283], ["O", 0.2812, 0.9314, 0.9085], ["Be", 0.6787, 0.8413, 0.8026], ["O", 0.7048, 0.3533, 0.9608], ["N", 0.9331, 0.683, 0.7718], ["Be", 0.7301, 0.0564, 0.829], ["O", 0.6596, 0.5305, 0.7656], ["N", 0.2096, 0.2316, 0.7198], ["Be", 0.0688, 0.829, 0.7808], ["Be", 0.9893, 0.312, 0.753], ["Be", 0.9928, 0.6135, 0.9002], ["O", 0.4907, 0.432, 0.8576], ["Be", 0.3516, 0.4053, 0.7299], ["Be", 0.653, 0.3242, 0.9251], ["Be", 0.8545, 0.0201, 0.9479], ["Be", 0.3513, 0.2193, 0.8007], ["Be", 0.5562, 0.875, 0.9449], ["Be", 0.699, 0.709, 0.9483], ["O", 0.8617, 0.0031, 0.7158], ["Be", 0.2856, 0.5295, 0.6802], ["Be", 0.27, 0.6141, 0.8975], ["O", 0.1903, 0.3309, 0.963], ["Be", 0.0698, 0.8992, 0.6845], ["N", 0.7023, 0.8309, 0.668], ["Be", 0.9545, 0.5961, 0.8002], ["O", 0.9942, 0.5404, 0.9638], ["Be", 0.1963, 0.095, 0.8484], ["O", 0.5168, 0.026, 0.8748], ["O", 0.0598, 0.8965, 0.7203], ["N", 0.3039, 0.1228, 0.9609], ["Be", 0.2589, 0.9526, 0.8028], ["O", 0.4763, 0.51, 0.9618], ["O", 0.2838, 0.5094, 0.7159], ["Be", 0.1716, 0.8408, 0.7331], ["Be", 0.2633, 0.4815, 0.7864], ["N", 0.5126, 0.3334, 0.9154], ["Be", 0.641, 0.8043, 0.7052], ["O", 0.8087, 0.6339, 0.6645], ["Be", 0.3787, 0.1983, 0.731], ["O", 0.0945, 0.3868, 0.7791], ["Be", 0.222, 0.3364, 0.8987], ["Be", 0.5874, 0.3923, 0.8379], ["Be", 0.5112, 0.981, 0.8023], ["O", 0.8036, 0.6511, 0.9632], ["N", 0.3154, 0.7364, 0.8673], ["Be", 0.0871, 0.0533, 0.8021], ["O", 0.699, 0.1777, 0.8112], ["O", 0.1181, 0.6211, 0.8096], ["Be", 0.7017, 0.168, 0.7734], ["Be", 0.9488, 0.616, 0.7374], ["O", 0.3534, 0.6872, 0.6659], ["N", 0.3359, 0.5073, 0.9086], ["N", 0.1602, 0.365, 0.6679], ["Be", 0.778, 0.6631, 0.7849], ["O", 0.1974, 0.819, 0.963], ["Be", 0.8027, 0.1262, 0.8999], ["O", 0.0243, 0.0518, 0.7673], ["O", 0.0481, 0.7309, 0.8757], ["Be", 0.6968, 0.7111, 0.8475], ["O", 0.4891, 0.3791, 0.7187], ["Be", 0.1582, 0.6563, 0.9501], ["O", 0.5715, 0.8956, 0.824], ["Be", 0.3099, 0.4926, 0.9481], ["O", 0.6831, 0.3341, 0.665], ["Be", 0.7964, 0.3395, 0.8288], ["Be", 0.0426, 0.1034, 0.8953], ["Be", 0.8939, 0.0734, 0.7793], ["N", 0.0293, 0.0137, 0.6683], ["O", 0.7121, 0.2064, 0.913], ["O", 0.2888, 0.6241, 0.9635], ["N", 0.5108, 0.0005, 0.958], ["N", 0.3946, 0.0568, 0.7208], ["O", 0.8363, 0.5423, 0.9133], ["O", 0.6473, 0.2946, 0.8539], ["O", 0.8241, 0.0058, 0.8092], ["O", 0.706, 0.1799, 0.7128], ["O", 0.0998, 0.9198, 0.8113], ["Be", 0.4804, 0.7951, 0.851], ["O", 0.6604, 0.6676, 0.7133], ["Be", 0.8629, 0.9608, 0.6813], ["Be", 0.6737, 0.1391, 0.9475], ["N", 0.3487, 0.1882, 0.6685], ["Be", 0.8446, 0.529, 0.9501], ["Be", 0.4059, 0.0767, 0.6845], ["Be", 0.388, 0.9979, 0.7552], ["Be", 0.2344, 0.6276, 0.8384], ["Be", 0.9867, 0.3499, 0.6782], ["N", 0.2047, 0.1842, 0.9135], ["Be", 0.1462, 0.3315, 0.7059], ["Be", 0.5106, 0.6721, 0.9], ["N", 0.5444, 0.0148, 0.7656], ["Be", 0.4304, 0.8899, 0.894], ["N", 0.9847, 0.5038, 0.668], ["N", 0.6888, 0.8494, 0.9598], ["O", 0.5016, 0.8128, 0.9126], ["Be", 0.0919, 0.6573, 0.6858], ["O", 0.3939, 0.4752, 0.7675], ["O", 0.1416, 0.6305, 0.9134], ["Be", 0.457, 0.6486, 0.7643], ["Be", 0.3217, 0.9705, 0.9461], ["N", 0.233, 0.8675, 0.7701], ["Be", 0.9549, 0.2589, 0.8572], ["Be", 0.678, 0.6602, 0.6778], ["O", 0.8399, 0.1955, 0.664], ["N", 0.4084, 0.0374, 0.8191], ["O", 0.9902, 0.3088, 0.7166], ["N", 0.5275, 0.3319, 0.8041], ["O", 0.0719, 0.9903, 0.873], ["Be", 0.4543, 0.3029, 0.8808], ["Be", 0.5109, 0.44, 0.7804], ["O", 0.0978, 0.2731, 0.8706], ["Be", 0.4142, 0.0528, 0.8551], ["O", 0.7265, 0.3191, 0.7619], ["Be", 0.2192, 0.7146, 0.7805], ["O", 0.0005, 0.0351, 0.9636], ["Be", 0.1606, 0.1584, 0.9505], ["Be", 0.0751, 0.4463, 0.8109], ["Be", 0.5592, 0.8832, 0.7515], ["O", 0.3056, 0.6456, 0.7668], ["Be", 0.8226, 0.4949, 0.6788], ["O", 0.718, 0.7175, 0.8128], ["Be", 0.4728, 0.8585, 0.6828], ["N", 0.2037, 0.195, 0.8204], ["N", 0.511, 0.0196, 0.6668], ["Be", 0.4656, 0.3542, 0.6823], ["N", 0.5309, 0.8619, 0.716], ["O", 0.8478, 0.163, 0.7602], ["Be", 0.5061, 0.4784, 0.9265], ["N", 0.2718, 0.4969, 0.8275], ["N", 0.1183, 0.6691, 0.7227], ["O", 0.8104, 0.7241, 0.8703], ["Be", 0.3611, 0.2223, 0.9312], ["O", 0.8135, 0.1452, 0.9628]]}, "structure_after_r2scan": {"lattice_angstrom": [[9.228, 5.328, 0.0], [-9.228, 5.328, 0.0], [0.0, 0.0, 43.673]], "sites_fractional": [["Si", 0.9981, 0.5015, 0.6282], ["Si", 0.1621, 0.8303, 0.6281], ["Si", 0.0079, 0.0045, 0.6285], ["Si", 0.1652, 0.3384, 0.6288], ["Si", 0.339, 0.6727, 0.627], ["Si", 0.3362, 0.1708, 0.6287], ["Si", 0.5025, 0.5003, 0.6263], ["Si", 0.6744, 0.8351, 0.6293], ["Si", 0.5011, 0.0031, 0.6277], ["Si", 0.6693, 0.3336, 0.6264], ["Si", 0.8298, 0.6619, 0.6266], ["Si", 0.8361, 0.1709, 0.626], ["C", 0.1684, 0.6679, 0.614], ["C", 0.3303, 0.9993, 0.6143], ["C", 0.1704, 0.1724, 0.6138], ["C", 0.3353, 0.5027, 0.6138], ["C", 0.5056, 0.8371, 0.6138], ["C", 0.5025, 0.3339, 0.6129], ["C", 0.667, 0.6672, 0.6125], ["C", 0.8383, 0.0033, 0.614], ["C", 0.6675, 0.1674, 0.6122], ["C", 0.8339, 0.5, 0.6121], ["C", 0.998, 0.8321, 0.6137], ["C", 0.0011, 0.3369, 0.6125], ["Si", 0.1668, 0.6668, 0.5702], ["Si", 0.3321, 0.9995, 0.5704], ["Si", 0.1672, 0.1679, 0.5704], ["Si", 0.3334, 0.5002, 0.5701], ["Si", 0.5014, 0.834, 0.5703], ["Si", 0.5003, 0.3331, 0.5697], ["Si", 0.6666, 0.6668, 0.5697], ["Si", 0.8342, 0.0004, 0.5704], ["Si", 0.6667, 0.1667, 0.5695], ["Si", 0.8333, 0.4997, 0.5694], ["Si", 0.9995, 0.8331, 0.5701], ["Si", 0.0003, 0.334, 0.5698], ["C", 0.1667, 0.5, 0.5555], ["C", 0.3333, 0.8333, 0.5555], ["C", 0.1667, 1.0, 0.5555], ["C", 0.3333, 0.3333, 0.5555], ["C", 0.5, 0.6667, 0.5555], ["C", 0.5, 0.1667, 0.5555], ["C", 0.6667, 0.5, 0.5555], ["C", 0.8333, 0.8333, 0.5555], ["C", 0.6667, 1.0, 0.5555], ["C", 0.8333, 0.3333, 0.5555], ["C", 0.0, 0.6667, 0.5555], ["C", 0.0, 0.1667, 0.5555], ["Si", 0.1667, 0.5, 0.5122], ["Si", 0.3333, 0.8333, 0.5122], ["Si", 0.1667, 1.0, 0.5122], ["Si", 0.3333, 0.3333, 0.5122], ["Si", 0.5, 0.6667, 0.5122], ["Si", 0.5, 0.1667, 0.5122], ["Si", 0.6667, 0.5, 0.5122], ["Si", 0.8333, 0.8333, 0.5122], ["Si", 0.6667, 1.0, 0.5122], ["Si", 0.8333, 0.3333, 0.5122], ["Si", 0.0, 0.6667, 0.5122], ["Si", 0.0, 0.1667, 0.5122], ["C", 0.1667, 0.6667, 0.4977], ["C", 0.3333, 0.0, 0.4977], ["C", 0.1667, 0.1667, 0.4977], ["C", 0.3333, 0.5, 0.4977], ["C", 0.5, 0.8333, 0.4977], ["C", 0.5, 0.3333, 0.4977], ["C", 0.6667, 0.6667, 0.4977], ["C", 0.8333, 0.0, 0.4977], ["C", 0.6667, 0.1667, 0.4977], ["C", 0.8333, 0.5, 0.4977], ["C", 0.0, 0.8333, 0.4977], ["C", 0.0, 0.3333, 0.4977], ["Si", 0.1667, 0.6667, 0.4545], ["Si", 0.3333, 0.0, 0.4545], ["Si", 0.1667, 0.1667, 0.4545], ["Si", 0.3333, 0.5, 0.4545], ["Si", 0.5, 0.8333, 0.4545], ["Si", 0.5, 0.3333, 0.4545], ["Si", 0.6667, 0.6667, 0.4545], ["Si", 0.8333, 0.0, 0.4545], ["Si", 0.6667, 0.1667, 0.4545], ["Si", 0.8333, 0.5, 0.4545], ["Si", 0.0, 0.8333, 0.4545], ["Si", 0.0, 0.3333, 0.4545], ["C", 1.0, 0.5, 0.4402], ["C", 0.1667, 0.8333, 0.4402], ["C", 0.0, 0.0, 0.4402], ["C", 0.1667, 0.3333, 0.4402], ["C", 0.3333, 0.6667, 0.4402], ["C", 0.3333, 0.1667, 0.4402], ["C", 0.5, 0.5, 0.4402], ["C", 0.6667, 0.8333, 0.4402], ["C", 0.5, 1.0, 0.4402], ["C", 0.6667, 0.3333, 0.4402], ["C", 0.8333, 0.6667, 0.4402], ["C", 0.8333, 0.1667, 0.4402], ["Si", 1.0, 0.5, 0.3969], ["Si", 0.1667, 0.8333, 0.3969], ["Si", 0.0, 0.0, 0.3969], ["Si", 0.1667, 0.3333, 0.3969], ["Si", 0.3333, 0.6667, 0.3969], ["Si", 0.3333, 0.1667, 0.3969], ["Si", 0.5, 0.5, 0.3969], ["Si", 0.6667, 0.8333, 0.3969], ["Si", 0.5, 1.0, 0.3969], ["Si", 0.6667, 0.3333, 0.3969], ["Si", 0.8333, 0.6667, 0.3969], ["Si", 0.8333, 0.1667, 0.3969], ["C", 0.1667, 0.6667, 0.3824], ["C", 0.3333, 0.0, 0.3824], ["C", 0.1667, 0.1667, 0.3824], ["C", 0.3333, 0.5, 0.3824], ["C", 0.5, 0.8333, 0.3824], ["C", 0.5, 0.3333, 0.3824], ["C", 0.6667, 0.6667, 0.3824], ["C", 0.8333, 0.0, 0.3824], ["C", 0.6667, 0.1667, 0.3824], ["C", 0.8333, 0.5, 0.3824], ["C", 0.0, 0.8333, 0.3824], ["C", 0.0, 0.3333, 0.3824], ["H", 0.1667, 0.6667, 0.3579], ["H", 0.3333, 0.0, 0.3579], ["H", 0.1667, 0.1667, 0.3579], ["H", 0.3333, 0.5, 0.3579], ["H", 0.5, 0.8333, 0.3579], ["H", 0.5, 0.3333, 0.3579], ["H", 0.6667, 0.6667, 0.3579], ["H", 0.8333, 0.0, 0.3579], ["H", 0.6667, 0.1667, 0.3579], ["H", 0.8333, 0.5, 0.3579], ["H", 0.0, 0.8333, 0.3579], ["H", 0.0, 0.3333, 0.3579], ["Si", 0.9965, 0.5031, 0.001], ["Si", 0.1703, 0.8301, 0.0001], ["Si", 0.9993, 0.0031, 0.0008], ["Si", 0.1682, 0.33, 0.0004], ["Si", 0.3249, 0.6579, 0.001], ["Si", 0.3295, 0.1559, 0.9986], ["Si", 0.4946, 0.4986, 0.9996], ["Si", 0.6685, 0.8353, 0.9992], ["Si", 0.4994, 0.9969, 0.9978], ["Si", 0.6682, 0.3334, 0.9992], ["Si", 0.8272, 0.665, 0.001], ["Si", 0.8301, 0.1631, 0.0003], ["C", 0.1637, 0.6637, 0.0159], ["C", 0.3345, 0.9959, 0.0147], ["C", 0.1673, 0.1647, 0.0151], ["C", 0.3311, 0.4968, 0.0154], ["C", 0.4967, 0.8288, 0.0129], ["C", 0.4986, 0.3311, 0.0119], ["C", 0.6625, 0.6655, 0.0144], ["C", 0.8324, 0.9997, 0.0154], ["C", 0.6649, 0.166, 0.0138], ["C", 0.8296, 0.4993, 0.015], ["C", 0.9998, 0.8325, 0.0124], ["C", 0.9989, 0.3333, 0.0125], ["Si", 0.1664, 0.6664, 0.0583], ["Si", 0.3339, 0.9992, 0.0575], ["Si", 0.167, 0.1664, 0.0578], ["Si", 0.3332, 0.4995, 0.0581], ["Si", 0.4992, 0.8325, 0.0569], ["Si", 0.4997, 0.3328, 0.0567], ["Si", 0.6654, 0.6665, 0.0576], ["Si", 0.833, 0.9999, 0.058], ["Si", 0.6657, 0.1663, 0.0573], ["Si", 0.8323, 0.4996, 0.058], ["Si", 0.0003, 0.8334, 0.0571], ["Si", 0.9999, 0.3332, 0.0571], ["C", 0.1667, 0.5, 0.0719], ["C", 0.3333, 0.8333, 0.0719], ["C", 0.1667, 1.0, 0.0719], ["C", 0.3333, 0.3333, 0.0719], ["C", 0.5, 0.6667, 0.0719], ["C", 0.5, 0.1667, 0.0719], ["C", 0.6667, 0.5, 0.0719], ["C", 0.8333, 0.8333, 0.0719], ["C", 0.6667, 1.0, 0.0719], ["C", 0.8333, 0.3333, 0.0719], ["C", 0.0, 0.6667, 0.0719], ["C", 0.0, 0.1667, 0.0719], ["Si", 0.1667, 0.5, 0.1153], ["Si", 0.3333, 0.8333, 0.1153], ["Si", 0.1667, 1.0, 0.1153], ["Si", 0.3333, 0.3333, 0.1153], ["Si", 0.5, 0.6667, 0.1153], ["Si", 0.5, 0.1667, 0.1153], ["Si", 0.6667, 0.5, 0.1153], ["Si", 0.8333, 0.8333, 0.1153], ["Si", 0.6667, 1.0, 0.1153], ["Si", 0.8333, 0.3333, 0.1153], ["Si", 0.0, 0.6667, 0.1153], ["Si", 0.0, 0.1667, 0.1153], ["C", 0.1667, 0.6667, 0.1297], ["C", 0.3333, 0.0, 0.1297], ["C", 0.1667, 0.1667, 0.1297], ["C", 0.3333, 0.5, 0.1297], ["C", 0.5, 0.8333, 0.1297], ["C", 0.5, 0.3333, 0.1297], ["C", 0.6667, 0.6667, 0.1297], ["C", 0.8333, 0.0, 0.1297], ["C", 0.6667, 0.1667, 0.1297], ["C", 0.8333, 0.5, 0.1297], ["C", 0.0, 0.8333, 0.1297], ["C", 0.0, 0.3333, 0.1297], ["Si", 0.1667, 0.6667, 0.173], ["Si", 0.3333, 0.0, 0.173], ["Si", 0.1667, 0.1667, 0.173], ["Si", 0.3333, 0.5, 0.173], ["Si", 0.5, 0.8333, 0.173], ["Si", 0.5, 0.3333, 0.173], ["Si", 0.6667, 0.6667, 0.173], ["Si", 0.8333, 0.0, 0.173], ["Si", 0.6667, 0.1667, 0.173], ["Si", 0.8333, 0.5, 0.173], ["Si", 0.0, 0.8333, 0.173], ["Si", 0.0, 0.3333, 0.173], ["C", 1.0, 0.5, 0.1872], ["C", 0.1667, 0.8333, 0.1872], ["C", 0.0, 0.0, 0.1872], ["C", 0.1667, 0.3333, 0.1872], ["C", 0.3333, 0.6667, 0.1872], ["C", 0.3333, 0.1667, 0.1872], ["C", 0.5, 0.5, 0.1872], ["C", 0.6667, 0.8333, 0.1872], ["C", 0.5, 1.0, 0.1872], ["C", 0.6667, 0.3333, 0.1872], ["C", 0.8333, 0.6667, 0.1872], ["C", 0.8333, 0.1667, 0.1872], ["Si", 1.0, 0.5, 0.2306], ["Si", 0.1667, 0.8333, 0.2306], ["Si", 0.0, 0.0, 0.2306], ["Si", 0.1667, 0.3333, 0.2306], ["Si", 0.3333, 0.6667, 0.2306], ["Si", 0.3333, 0.1667, 0.2306], ["Si", 0.5, 0.5, 0.2306], ["Si", 0.6667, 0.8333, 0.2306], ["Si", 0.5, 1.0, 0.2306], ["Si", 0.6667, 0.3333, 0.2306], ["Si", 0.8333, 0.6667, 0.2306], ["Si", 0.8333, 0.1667, 0.2306], ["C", 0.1667, 0.6667, 0.2451], ["C", 0.3333, 0.0, 0.2451], ["C", 0.1667, 0.1667, 0.2451], ["C", 0.3333, 0.5, 0.2451], ["C", 0.5, 0.8333, 0.2451], ["C", 0.5, 0.3333, 0.2451], ["C", 0.6667, 0.6667, 0.2451], ["C", 0.8333, 0.0, 0.2451], ["C", 0.6667, 0.1667, 0.2451], ["C", 0.8333, 0.5, 0.2451], ["C", 0.0, 0.8333, 0.2451], ["C", 0.0, 0.3333, 0.2451], ["H", 0.1667, 0.6667, 0.2696], ["H", 0.3333, 0.0, 0.2696], ["H", 0.1667, 0.1667, 0.2696], ["H", 0.3333, 0.5, 0.2696], ["H", 0.5, 0.8333, 0.2696], ["H", 0.5, 0.3333, 0.2696], ["H", 0.6667, 0.6667, 0.2696], ["H", 0.8333, 0.0, 0.2696], ["H", 0.6667, 0.1667, 0.2696], ["H", 0.8333, 0.5, 0.2696], ["H", 0.0, 0.8333, 0.2696], ["H", 0.0, 0.3333, 0.2696], ["O", 0.539, 0.6863, 0.8611], ["O", 0.312, 0.168, 0.7661], ["O", 0.5144, 0.4992, 0.6646], ["Be", 0.7371, 0.3279, 0.7278], ["O", 0.9554, 0.3608, 0.835], ["O", 0.8893, 0.0607, 0.9123], ["O", 0.3363, 0.1316, 0.8684], ["Be", 0.1925, 0.3163, 0.8373], ["Be", 0.2357, 0.6138, 0.7316], ["Be", 0.4195, 0.5259, 0.8487], ["Be", 0.1745, 0.1559, 0.7527], ["O", 0.1359, 0.8105, 0.6669], ["O", 0.8088, 0.4696, 0.8118], ["Be", 0.9726, 0.8119, 0.8684], ["Be", 0.1962, 0.7704, 0.8882], ["Be", 0.5507, 0.1913, 0.8164], ["O", 0.5957, 0.78, 0.7706], ["O", 0.6319, 0.6337, 0.9155], ["Be", 0.9731, 0.9681, 0.7317], ["Be", 0.6906, 0.4049, 0.784], ["O", 0.7908, 0.1348, 0.8642], ["Be", 0.2232, 0.0394, 0.8957], ["Be", 0.7519, 0.6159, 0.8984], ["Be", 0.5411, 0.0273, 0.7241], ["Be", 0.8363, 0.1377, 0.7221], ["Be", 0.1866, 0.157, 0.6837], ["O", 0.7974, 0.4921, 0.7164], ["Be", 0.6512, 0.1713, 0.8761], ["Be", 0.6783, 0.1696, 0.6764], ["Be", 0.6532, 0.526, 0.7283], ["O", 0.2811, 0.9238, 0.9082], ["Be", 0.6748, 0.8349, 0.8024], ["O", 0.703, 0.348, 0.9608], ["N", 0.9298, 0.6774, 0.7716], ["Be", 0.7269, 0.0516, 0.8288], ["O", 0.6571, 0.5244, 0.7656], ["N", 0.2073, 0.2266, 0.7199], ["Be", 0.0661, 0.8226, 0.7806], ["Be", 0.9863, 0.3075, 0.7529], ["Be", 0.9868, 0.6017, 0.9001], ["O", 0.482, 0.4235, 0.8573], ["Be", 0.3501, 0.3998, 0.7297], ["Be", 0.6552, 0.3282, 0.9244], ["Be", 0.8507, 0.0151, 0.9479], ["Be", 0.3467, 0.2118, 0.8005], ["Be", 0.5531, 0.872, 0.9449], ["Be", 0.6883, 0.6993, 0.9488], ["O", 0.8585, 0.9976, 0.7158], ["Be", 0.2844, 0.5249, 0.68], ["Be", 0.2684, 0.6082, 0.8977], ["O", 0.1915, 0.3283, 0.963], ["Be", 0.0647, 0.8931, 0.6842], ["N", 0.6997, 0.8264, 0.668], ["Be", 0.9524, 0.5912, 0.8], ["O", 0.9919, 0.538, 0.9638], ["Be", 0.192, 0.0902, 0.8491], ["O", 0.5138, 0.0205, 0.8745], ["O", 0.0565, 0.8913, 0.7198], ["N", 0.3021, 0.1185, 0.9607], ["Be", 0.2548, 0.9448, 0.8028], ["O", 0.4784, 0.5131, 0.9618], ["O", 0.2834, 0.5052, 0.7156], ["Be", 0.1749, 0.8417, 0.7323], ["Be", 0.2618, 0.4775, 0.786], ["N", 0.5102, 0.332, 0.9152], ["Be", 0.6369, 0.7978, 0.7052], ["O", 0.8071, 0.6308, 0.6644], ["Be", 0.3718, 0.1903, 0.7308], ["O", 0.0926, 0.3831, 0.7787], ["Be", 0.2186, 0.3305, 0.8992], ["Be", 0.5783, 0.3833, 0.8378], ["Be", 0.5072, 0.9749, 0.8022], ["O", 0.7992, 0.6454, 0.9631], ["N", 0.3104, 0.7296, 0.8674], ["Be", 0.0811, 0.044, 0.8025], ["O", 0.6968, 0.1731, 0.8112], ["O", 0.1162, 0.6162, 0.8091], ["Be", 0.6989, 0.1628, 0.7732], ["Be", 0.9485, 0.6139, 0.7372], ["O", 0.3504, 0.6826, 0.6657], ["N", 0.3357, 0.502, 0.909], ["N", 0.1572, 0.3612, 0.6678], ["Be", 0.7743, 0.6571, 0.7847], ["O", 0.1965, 0.816, 0.963], ["Be", 0.7992, 0.1216, 0.8997], ["O", 0.0196, 0.0439, 0.7673], ["O", 0.0426, 0.7217, 0.8761], ["Be", 0.6926, 0.7055, 0.8475], ["O", 0.4866, 0.3723, 0.7186], ["Be", 0.1558, 0.652, 0.9502], ["O", 0.5675, 0.8901, 0.8239], ["Be", 0.3089, 0.4902, 0.9485], ["O", 0.6804, 0.3301, 0.6649], ["Be", 0.796, 0.3343, 0.8284], ["Be", 0.0392, 0.0965, 0.8955], ["Be", 0.8906, 0.0676, 0.7792], ["N", 0.0261, 0.0095, 0.6682], ["O", 0.71, 0.2033, 0.9126], ["O", 0.286, 0.6205, 0.9636], ["N", 0.5079, 0.9986, 0.9577], ["N", 0.388, 0.0478, 0.7206], ["O", 0.8287, 0.5308, 0.9132], ["O", 0.6413, 0.2889, 0.8539], ["O", 0.8209, 0.0003, 0.8091], ["O", 0.7017, 0.1743, 0.7127], ["O", 0.0951, 0.9114, 0.8112], ["Be", 0.4773, 0.7918, 0.8515], ["O", 0.6578, 0.6621, 0.7133], ["Be", 0.8601, 0.9573, 0.6812], ["Be", 0.6716, 0.1396, 0.9476], ["N", 0.3462, 0.1839, 0.6685], ["Be", 0.8415, 0.5246, 0.9504], ["Be", 0.4024, 0.0711, 0.6843], ["Be", 0.3845, 0.9939, 0.7556], ["Be", 0.2311, 0.6226, 0.8381], ["Be", 0.9843, 0.3462, 0.6781], ["N", 0.2019, 0.1776, 0.9134], ["Be", 0.1436, 0.3263, 0.7058], ["Be", 0.5109, 0.6722, 0.8998], ["N", 0.5417, 0.0098, 0.7656], ["Be", 0.4248, 0.8895, 0.8949], ["N", 0.9827, 0.4999, 0.6679], ["N", 0.6857, 0.8456, 0.9596], ["O", 0.4968, 0.8093, 0.9127], ["Be", 0.0906, 0.6537, 0.6855], ["O", 0.3922, 0.4706, 0.7671], ["O", 0.1374, 0.6218, 0.9135], ["Be", 0.4554, 0.6442, 0.7633], ["Be", 0.3232, 0.9672, 0.9466], ["N", 0.2301, 0.8629, 0.7699], ["Be", 0.9536, 0.2548, 0.8576], ["Be", 0.676, 0.6561, 0.6776], ["O", 0.8374, 0.1914, 0.664], ["N", 0.4047, 0.032, 0.8189], ["O", 0.988, 0.3043, 0.7166], ["N", 0.5239, 0.3254, 0.8038], ["O", 0.0682, 0.9824, 0.8735], ["Be", 0.4503, 0.2971, 0.8807], ["Be", 0.5081, 0.4342, 0.7802], ["O", 0.0957, 0.2677, 0.8709], ["Be", 0.4117, 0.0485, 0.8549], ["O", 0.7239, 0.3134, 0.7616], ["Be", 0.2159, 0.7091, 0.7797], ["O", 0.9984, 0.0321, 0.9634], ["Be", 0.1594, 0.1532, 0.9505], ["Be", 0.075, 0.4421, 0.8109], ["Be", 0.5575, 0.8786, 0.7515], ["O", 0.3046, 0.642, 0.7664], ["Be", 0.8205, 0.4906, 0.6786], ["O", 0.7128, 0.7108, 0.8128], ["Be", 0.4709, 0.8546, 0.6826], ["N", 0.1988, 0.187, 0.8204], ["N", 0.5093, 0.0153, 0.6668], ["Be", 0.4647, 0.3494, 0.6821], ["N", 0.5276, 0.8563, 0.7161], ["O", 0.8454, 0.1579, 0.7601], ["Be", 0.4985, 0.476, 0.9255], ["N", 0.2689, 0.4917, 0.827], ["N", 0.1182, 0.6663, 0.7224], ["O", 0.8058, 0.7157, 0.8702], ["Be", 0.3598, 0.2189, 0.9311], ["O", 0.8104, 0.1415, 0.9626]]}, "definitions": "The barrier for holes is the channel's valence edge less the insulator's, and that for electrons is the insulator's conduction edge less the channel's. By our own rule, the glass's valence edge passes over one filled level for every 20 anions, which in oxides usually puts it 0.2 to 0.7 eV under the highest, and with nitrogen can put it further. Its conduction edge passes over up to as many empty levels that are spread over fewer than ten atoms.", "run_times": ["r²SCAN and HSE06 on the channel's crystal (8 atoms): 8 s on 16 vCPUs (Intel Xeon).", "melt, quench and vibrations of the glass with PET-MAD, 6 runs (161 atoms): 1,662 to 3,516 s each on 4 vCPUs (AMD EPYC, Intel Xeon).", "r²SCAN relaxation of the glass in the DFT code, 6 runs (161 atoms): 75 to 212 s each on 16 vCPUs (AMD EPYC).", "levels of the glass in the DFT code, once with HSE06 and twice with dielectric-dependent PBE0, 6 runs (161 atoms): 147 to 275 s each on 16 vCPUs (AMD EPYC).", "melt and quench of the insulator on the channel with PET-MAD, 10 runs (330 atoms): 1,388 to 2,759 s each on 16 vCPUs (AMD EPYC).", "r²SCAN relaxation of the stack in the DFT code, 10 runs (426 atoms): 173 to 332 s each on 16 vCPUs (Intel Xeon)."]}